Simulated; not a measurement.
{"formula": "RbCaBr3", "space_group": "Pnma", "property": "Seebeck coefficient against doping and temperature", "of": {"carriers": "holes"}, "method": {"name": "Boltzmann equation at a constant relaxation time, on r²SCAN's bands with spin–orbit coupling and without rVV10", "program": "The DFT code and BoltzTraP2 26.3.1", "known_error": "In our only tests with gaps over 1 eV in r²SCAN, on three oxides and TiCoSb, whose gaps reach 2.2 eV, it fell short of all 14 measured coefficients, typically by a third. Our checks add no k-points between the lines that a note describes, so a value can occasionally be off by several times what they show, above all where many bands cross near an edge, as in a supercell."}, "notes": ["Each mass is that of one parabolic band with as many holes and the same conductivity or Seebeck coefficient.", "The values without an axis are for grains of all orientations side by side.", "While one sign of carrier conducts, the coefficient depends on how the relaxation time changes with energy, and not on its length. The second set of values has scattering in proportion to the density of states, which in doped crystals missed measurements by more, nearly always falling short, and sometimes had the wrong sign.", "Doping only moves the Fermi level in the static crystal's bands, which is crude at 10²¹ per cm³. Phonon drag and polarons are left out, and whether the crystal can be so doped or so heated isn't calculated.", "The remaining notes are on the crystal's structure and ground state.", "The gap of a halide in r²SCAN+rVV10 is typically 25 to 35% too narrow, by our tests."], "caution": "Some of these results are doubtful; see the notes after them.", "structure": {"cell": {"a": 8.028, "b": 11.119, "c": 7.648}, "sites": [["Rb", "4c", 0.0708, 0.25, 0.477], ["Ca", "4a", 0, 0, 0], ["Br", "4c", 0.4865, 0.25, 0.5843], ["Br", "8d", 0.1984, 0.5424, 0.6938]], "relaxed_in": "r²SCAN+rVV10", "starting_structure": "a calculated one from the Materials Cloud three-dimensional crystals database, as copied in the data set Massive Atomic Diversity"}, "values": {"net_doping_per_cm3": [1e+18, 1e+19, 1e+20, 1e+21], "seebeck_coefficient_microvolt_per_K": {"300 K": [650, 453, 262, 107], "600 K": [764, 566, 369, 182], "900 K": [819, 621, 423, 229]}, "seebeck_coefficient_with_scattering_by_density_of_states_microvolt_per_K": {"300 K": [559, 362, 173, 14], "600 K": [682, 483, 286, 100], "900 K": [749, 550, 352, 161]}, "seebeck_coefficient_by_axis_microvolt_per_K": {"a": {"300 K": [656, 459, 267, 104], "600 K": [764, 566, 369, 181], "900 K": [819, 621, 423, 229]}, "b": {"300 K": [657, 459, 267, 111], "600 K": [766, 567, 370, null], "900 K": [null, null, null, null]}, "c": {"300 K": [641, 443, 254, 106], "600 K": [763, 565, 368, 183], "900 K": [819, 621, 423, 230]}}, "conductivity_over_relaxation_time_1e18_per_ohm_m_s": {"300 K": [0.0079, 0.079, 0.74, 4.8], "600 K": [0.0036, 0.036, 0.35, 2.9], "900 K": [0.0023, 0.023, 0.23, 2.0]}, "conductivity_over_relaxation_time_by_axis_1e18_per_ohm_m_s": {"a": {"300 K": [0.0072, 0.072, 0.69, 4.6], "600 K": [0.0033, 0.033, 0.33, 2.7], "900 K": [0.0021, 0.021, 0.21, 1.9]}, "b": {"300 K": [0.0071, 0.071, 0.67, 4.5], "600 K": [0.0033, 0.033, 0.32, null], "900 K": [null, null, null, null]}, "c": {"300 K": [0.0094, 0.094, 0.87, 5.4], "600 K": [0.0041, 0.041, 0.4, 3.3], "900 K": [0.0026, 0.026, 0.26, 2.3]}}, "fermi_level_below_the_valence_band_top_eV": {"300 K": [-0.13, -0.07, -0.01, 0.07], "600 K": [-0.35, -0.23, -0.11, 0.02], "900 K": [-0.59, -0.41, -0.23, -0.05]}, "conductivity_mass_in_electron_masses": {"300 K": [3.6, 3.6, 3.8, 5.8], "600 K": [7.9, 7.9, 8.0, 9.8], "900 K": [12, 12, 13, 14]}, "seebeck_mass_in_electron_masses": {"300 K": [3.4, 3.4, 3.5, 3.9], "600 K": [4.1, 4.1, 4.1, 4.1], "900 K": [4.1, 4.1, 4.1, 4.1]}, "highest_power_factor_over_relaxation_time_1e10_W_per_m_K2_s": {"300 K": 6.5, "600 K": 9.6, "900 K": 11}, "doping_at_that_power_factor_per_cm3": {"300 K": 4e+20, "600 K": 1e+21, "900 K": 1e+21}, "seebeck_coefficient_at_that_power_factor_microvolt_per_K": {"300 K": 164, "600 K": 185, "900 K": 229}, "gap_of_these_bands_eV": 5.34}, "ground_state": {"method": "r²SCAN+rVV10", "program": "dft", "energy_above_hull_meV_per_atom": 6, "magnetic_order": "none"}, "notes_on_the_results": {"notes": ["The bands have a gap of 5.34 eV, against a gap of 5.49 eV without spin–orbit coupling.", "Within 0.3 eV of their top, the valence bands have maxima at Γ (one valley), at Γ (one valley, 0.02 eV lower), at the zone-boundary point k = (0.5, 0, 0.5) (one valley, 0.09 eV lower), at Γ (one valley, 0.10 eV lower) and further off at other points. Here k is in the reciprocal axes of the conventional cell. Valleys with a barrier of under 15 meV between them count as one. Where two bands cross, the interpolation can make the crossing look like a valley.", "The sums count the calculated bands' states within 1.2 eV of the band edges, with BoltzTraP2's limit on the Fermi function's argument (fd._FD_XMAX) set to 60. For the second set, our script finds the mean squared velocity at each energy in bins of 0.005 meV, on up to eight randomly shifted k-meshes.", "BoltzTraP2 interpolated the bands from 167 k-points that symmetry leaves distinct, and misses further points near the edges by about 3 meV. The crystal's lattice planes lie up to 11.1 Å apart, so each k-point near a band edge was put on a line of 12 across the zone, at right angles to those planes. As a check, the sums were repeated with lines of half as many, and with a Fourier series that is smoother from one line to the next, each time with other random shifts. That changes the given tables of Seebeck coefficients and conductivities by 5% or less, with a coefficient's size taken as at least 86 μV/K and at most 500. Any that it changes by over 5%, or doesn't give, is null, as is an axis's coefficient wherever its conductivity is. So is any mass or power factor that rests on one, or itself changes by over 10%, or whose best doping isn't settled.", "The highest power factor is sought among the dopings of 10¹⁷ to 10²¹ per cm³ that give the coefficient the carriers' own sign, and leave the Fermi level within 0.5 eV of the gap. At 900 K it is still rising at one of those limits.", "The remaining notes are on the crystal's structure and ground state.", "The crystal lies 6 meV per atom above another structure of this formula, one built by analogy with a form of KCaBr₃, in space group Cmcm."]}, "run_times": {"this_property": ["r²SCAN single point (20 atoms, 18 k-points): 17 s on 4 vCPUs (AMD EPYC).", "r²SCAN single point (20 atoms, 72 k-points): 10 s on 16 vCPUs (AMD EPYC).", "r²SCAN single point with band energies, 2 runs (20 atoms, 18 k-points): 11 s (bands at 23 k-points) and 18 s (bands at 60 k-points) on 16 vCPUs (AMD EPYC).", "r²SCAN single point with band energies (20 atoms, 18 k-points, bands at 12 k-points): 26 s on 4 vCPUs (AMD EPYC).", "r²SCAN+SOC single point with band energies, 3 runs (20 atoms, 18 k-points): from 16 s (bands at 4 k-points) to 56 s (bands at 37 k-points) on 16 vCPUs (AMD EPYC), summing to 1.8 min.", "r²SCAN+SOC single point with band energies (20 atoms, 18 k-points, bands at 136 k-points): 10 min on 16 vCPUs (Intel Xeon).", "BoltzTraP2, band interpolation and Boltzmann transport, 3 runs (20 atoms, 33 bands): from 24 s to 30 s (both of those: 167 irreducible k-points) on 4 vCPUs (AMD EPYC), summing to 79 s.", "BoltzTraP2, band interpolation and search for valleys (20 atoms, 33 bands, 37 irreducible k-points): 2 s on 4 vCPUs (Intel Xeon).", "Together these used 3.5 vCPU-hours."]}}